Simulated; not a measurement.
{"formula": "Ta2AlC", "space_group": "R3m", "property": "optical response and colour of a metal", "method": {"name": "r²SCAN", "program": "dft", "known_error": "In our tests on 21 metals, its reflectance near 633 nm missed the measured one by 4 percentage points in the median, but by 19 to 28 in copper, TiN and AuAl₂, and in an earlier test by 38 in VN."}, "notes": ["The spectrum is that of independent particles, without local fields or spin–orbit coupling. The free electrons' damping isn't calculated, but taken as 0.1 eV. The transitions between bands are smeared by 0.1 eV, and their lifetimes, which would smooth peaks and dips, are left out.", "A reflectance is a flat surface's at normal incidence, and the colour is that of its mirror reflection in daylight. They and ε are means over polarisations. The film is free-standing and has that mean ε, and the sunlight is AM1.5G. The sphere is far smaller than the wavelength, and a value for a range is a mean over photon energy.", "The lowest plasmon is taken as the first energy at which ε₁ rises through zero with an ε₂ under 2, or under 5 if that zero is sharp. The strongest peak of energy loss can lie far higher. Over 8 eV ε₁ often grazes zero, so the plasmon can be many eV wide, and another zero could have counted. Its energy hasn't been tested against measurement."], "caution": "The crystal's structure or ground state is in some doubt; see the notes after the results.", "structure": {"cell": {"a": 3.068, "c": 21.017}, "sites": [["Ta", "3a", 0, 0, 0], ["Ta", "3a", 0, 0, 0.2131], ["Al", "3a", 0, 0, 0.4389], ["C", "3a", 0, 0, 0.6069]], "relaxed_in": "r²SCAN", "starting_structure": "a calculated one from the Alexandria database"}, "values": {"unscreened_plasma_energy_of_free_electrons_eV": 5.05, "least_unscreened_plasma_energy_over_polarisations_eV": 2.39, "polarisation_of_plasmon_and_onset": "across c", "lowest_plasmon_eV": 21.04, "interband_onset_eV": null, "reflectance_percent": {"450 nm": 46, "550 nm": 45, "633 nm": 49, "650 nm": 48}, "permittivity_at_633_nm": {"ε1": 8.6, "ε2": 18}, "interband_ε2": {"0.5 eV": 17, "0.75 eV": 21, "1 eV": 19, "1.25 eV": 18, "1.5 eV": 17, "2 eV": 19, "3 eV": 15, "5 eV": 9.4}, "colour_CIELAB": {"L*": 74, "a*": 2, "b*": 1, "C*": 2}, "sunlight_absorbed_by_an_opaque_piece_percent": 47, "daylight_through_a_10_nm_film_percent": 25, "width_of_hyperbolic_range_eV": 0.0, "absorption_of_a_small_sphere_in_water_um2_per_um3": {"400 to 700 nm": 13, "700 to 1350 nm": 5.9}, "mean_interband_ε2_from_800_to_2500_nm": 18}, "ground_state": {"method": "r²SCAN", "program": "dft", "energy_above_hull_meV_per_atom": 17, "magnetic_order": "none"}, "notes_on_the_results": {"notes": ["The free electrons' plasma energy is 5.05 eV (5.9 across c and 2.4 along c). The plasmon is given for light polarised across c, where the crystal conducts best. That polarisation's ε₁ first rises through zero at 1.78 eV, but with an ε₂ of 15 that is too damped to count as a plasmon. The lowest zero that is sharp, or has little loss, is the plasmon at 21.04 eV.", "Up to 8 eV, the mean ε₂ of the transitions between bands has local peaks of 21 at 0.8 eV, 19 at 2.0 eV and 13 at 5.6 eV. For light polarised across c, the ε₂ of the transitions between bands is already over 1 at 0.3 eV, the lowest energy that is looked at, so no onset is given. A clear window, in which it stays under 1 just above the plasmon, is looked for only where the plasmon lies under 5 eV.", "At 633 nm, depending on the polarisation, it reflects 46% across c and 54% along c, a contrast of 8 points.", "The absorption of a small sphere of it in water has no strong, clear peak between 0.5 and 5 eV, but rises to 42 μm² per μm³ by 5 eV. The sphere's plasmon needs ε₁ near −3.5 and a small ε₂.", "From 0.37 eV to 1.77 eV, ε₁ is negative for one polarisation and positive for another, and that is the widest of several such stretches. But to count as hyperbolic it has to be larger in size than ε₂ in both, and no such range is 0.05 eV wide. Within that stretch it comes nearest at 0.89 eV, where ε is −22 + 25i across c and 16 + 18i along c.", "The remaining notes are on the crystal's structure and ground state.", "Another structure of this formula, one from the Materials Project in space group P6_3/mmc, lies 12 meV per atom below the crystal."]}, "run_times": {"this_property": ["r²SCAN single point with independent-particle optics (4 atoms, 1,058 k-points, 29 empty bands): 28 min on 4 vCPUs (AMD EPYC)."]}}